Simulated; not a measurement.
{"formula": "Au6Zn2Ga", "space_group": "C2/m", "property": "orbital make-up of the electronic states", "method": {"name": "r²SCAN, with Löwdin's projections of the states", "program": "our DFT code", "known_error": "In our tests on 61 crystals, our DFT code and VASP agreed within 0.05 eV on a centre and 1 point on a share nine times in ten, but another choice of orbitals often changes a share by 10 to 60% of itself, and typically moves a centre by 0.1 eV, or by 0.3 for an early metal's d and 0.7 for a metal's p."}, "notes": ["Our DFT code projects the states on free atoms' orbitals, made orthogonal by Löwdin's method, and our own script averages over energy, so counts and shares are approximate.", "A shell's centre is the mean energy of the middle 80% of its filled states, over all its element's atoms, and its marks are the means around their 10% and 90% points. Its count includes its share of the bonds, so a formally empty shell has one too.", "In our tests against measurement (in arXiv:1505.05245 and arXiv:2007.11150), r²SCAN put the d states of Zn and Cd 1.6 to 3.2 eV too high.", "Energies are from the Fermi level, and states are counted down to −12 eV, or −17 for Zn 3d, Ga 4s and Ga 4p. A shell may have gaps between its marks, so its centre is a mean and needn't be a level. Weight in a distant band can pull a mark far out, and the centre too.", "Densities of states are of both spins, and are converged to about 5%, except beside narrow peaks and in dips. Those at the Fermi level are averaged over about 0.1 eV, so beside a steep edge they take in its tail.", "These states are calculated without spin–orbit coupling, which would split Au 5d."], "caution": "Some of these results are doubtful; see the notes after them.", "values": {"filled_shells": {"Au 5d": {"electrons_per_atom": 9.7, "centre_eV": -4.88, "lower_mark_eV": -6.8, "upper_mark_eV": -3.1}, "Zn 3d": {"electrons_per_atom": 10.0, "centre_eV": -7.85, "lower_mark_eV": -8.1, "upper_mark_eV": -6.8}, "Ga 4s": {"electrons_per_atom": 1.5, "centre_eV": -7.0, "lower_mark_eV": -10.1, "upper_mark_eV": -1.2}, "Ga 4p": {"electrons_per_atom": 2.7, "centre_eV": -4.49, "lower_mark_eV": -8.1, "upper_mark_eV": -0.7}}, "states_at_the_fermi_level_per_eV_per_atom": 0.28, "mean_states_per_eV_per_atom_in_ranges_from_the_fermi_level": {"−1.5 to 0 eV": 0.27, "−0.3 to 0 eV": 0.29, "0 to 0.3 eV": 0.28, "0 to 1.5 eV": 0.27}, "shares_at_the_fermi_level_percent": {"Au 5d": 20, "Ga 4p": 15, "Ga 4s": 6, "the rest": 59}, "states_at_the_fermi_level_per_eV_per_atom_of_its_element": {"Au 5d": 0.086, "Zn 3d": 0.006, "Ga 4s": 0.14, "Ga 4p": 0.37}}, "structure": {"cell": {"a": 9.109, "b": 4.06, "c": 8.364, "beta": 103.41}, "sites": [["Au", "4i", 0.0174, 0, 0.3157], ["Au", "4i", 0.3396, 0, 0.4363], ["Au", "4i", 0.3495, 0, 0.0851], ["Zn", "4i", 0.3013, 0, 0.7529], ["Ga", "2a", 0, 0, 0]], "relaxed_in": "r²SCAN", "starting_structure": "a calculated one from the Alexandria database"}, "ground_state": {"method": "r²SCAN", "program": "our DFT code", "energy_above_hull_meV_per_atom": 46, "magnetic_order": "none"}, "notes_on_the_results": {"notes": ["Within 1.5 eV of the Fermi level the density of states, per eV and atom and averaged over about 0.1 eV, is highest (0.31) at +0.85 eV. Within 1.5 eV of the Fermi level it is lowest (0.23) at +1.40 eV.", "The rest of the states lies in shells that aren't named, such as most elements' outer s, or in no orbital, as between the atoms. At the Fermi level it is so large that the named shells are a poor description. Most metals' empty p shells aren't projected on, so their neighbours' counts and shares take in part of that weight.", "The remaining notes are on the crystal's structure and ground state.", "Another structure of this formula, one from Alexandria in space group C2/c, lies 13 meV per atom below the crystal."]}, "run_times": {"this_property": ["Our DFT code, r²SCAN single point with density of states (9 atoms, 500 k-points, 2,592-point k-mesh for the density of states): 80 s on 16 vCPUs (Intel Xeon)."]}}